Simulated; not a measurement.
{"formula": "BaAl2O4", "space_group": "P6_322", "property": "core-level binding energy in X-ray photoemission", "of": {"line": "Ba 3d5/2"}, "method": {"name": "HSE06 without the valence electrons' spin–orbit coupling, with a core electron taken out of one atom in a supercell of 42 atoms, and the valence electrons relaxed (ΔSCF)", "program": "dft", "known_error": "In our tests without moments, this calculation in HSE06 put 15 measured lines of elements past Ti too low by 0.4 to 2.8 eV, and in our runs it put the 3d lines of Ba and Cs about 5 eV below estimates that add r²SCAN's shift to the metal's measured line, so only differences between one element's crystals should be set against measurements."}, "notes": ["The hole leaves the supercell charged. The DFT code adds 0.84 eV for its periodic images, with the electrons' permittivity of 2.8 to 2.9 that it gives in r²SCAN.", "Counted from the valence band's top, an energy tells as much of that top as of the atom's charge, and a spectrum that is counted from the Fermi level would lie higher.", "The energies are the calculation's own, with no measured line to set their scale. In the supercell, the DFT code's search for a lower state of the electrons was off. Satellites, vibrations and surfaces are left out.", "The remaining notes are on the crystal's structure and ground state.", "The gap in r²SCAN is typically 20 to 30% too narrow, by our tests."], "values": {"binding_energy_from_the_valence_band_top_eV": 773.68, "counted_from": "the valence band's top"}, "structure": {"cell": {"a": 5.203, "c": 8.895}, "sites": [["Ba", "2b", 0, 0, 0.25], ["Al", "4f", "1/3", "2/3", 0.0541], ["O", "2c", "1/3", "2/3", 0.25], ["O", "6g", 0.6463, 0, 0]], "relaxed_in": "r²SCAN", "starting_structure": "a calculated one from the Materials Project"}, "ground_state": {"method": "r²SCAN", "program": "dft", "energy_above_hull_meV_per_atom": 0, "magnetic_order": "none"}, "notes_on_the_results": {"notes": ["The same calculation in plain r²SCAN gives 777.32 eV. Part of that difference is the core's own, and alike in all of the element's crystals."]}, "run_times": {"this_property": ["HSE06 single point (14 atoms, 24 k-points): 9 s on 16 vCPUs (AMD EPYC).", "r²SCAN DFPT permittivity and Born charges with their ground state (14 atoms, 75 k-points, 75-point k-mesh for the density and further k-points of its own for the field's response): 8 s on 16 vCPUs (AMD EPYC).", "pydefect, image-charge correction: 3 s on 4 vCPUs (Intel Xeon).", "HSE06 ΔSCF core-level binding energy from a ground state and a spin-polarised core-hole run (42 atoms, 2×2×2 k-mesh): 4.2 min on 16 vCPUs (AMD EPYC).", "r²SCAN single point (14 atoms, 24 k-points): 6 s on 4 vCPUs (AMD EPYC).", "r²SCAN ΔSCF core-level binding energy from a ground state and a spin-polarised core-hole run (42 atoms, 2×2×2 k-mesh): 16 s on 16 vCPUs (AMD EPYC).", "Together these used 76 vCPU-minutes."]}}